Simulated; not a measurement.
{"formula": "GeO", "space_group": "Pmn2_1", "property": "lattice thermal conductivity", "of": {"temperature_K": 300}, "method": {"name": "the phonons' Boltzmann equation with three-phonon, four-phonon and isotope scattering, and wave-like tunnelling between branches, on forces from r²SCAN+rVV10", "program": "The DFT code, phono3py 4.13 and FourPhonon 1.3, with our own scripts for the force constants", "known_error": "In our test of r²SCAN+rVV10 near 300 K on 14 crystals of layers or chains, and none of molecules, it was typically a factor of 1.4 from the measured value, and mostly too high."}, "notes": ["The conductivity is a mean over directions, for the perfect lattice as it is at 0 K, whether or not that survives to this temperature.", "The force constants were fitted to the forces in 192 randomly displaced supercells, with Born charges found by perturbation theory with r²SCAN.", "Across weak bonds the value is the least sure: in three layered crystals, other random supercells moved it by 11 to 24%, and the ratio of the best direction to the worst by up to 37%.", "The strongest bonds set the cubic forces' share, which says little of a loosely held atom.", "The carriers' medians are weighted by the heat that each mode carries, and that of the free path needn't be the product of the other two. These medians follow whichever modes still carry the heat, so more scattering can raise them.", "The carriers' speed along a direction is only its part that way, and the figures that name no direction are of the mean.", "Branches are counted from the lowest at each wavevector.", "The phonons' mesh has 3,549 wavevectors, and a listed mode's share of the heat is that of all its equivalent wavevectors together. The modes nearest Γ also stand for the longer waves that the mesh misses, so their shares, and those of the lowest frequencies, depend on the mesh.", "Tunnelling between branches is in the conductivity, and is left out of the shares of the heat and of the medians.", "The grains' walls are taken to scatter every phonon. The values by axis within one grain include tunnelling.", "Wavevectors q are in the reciprocal axes of the conventional cell.", "The remaining notes are on the crystal's structure and ground state.", "The gap in r²SCAN+rVV10 is typically 20 to 30% too narrow, by our tests."], "caution": "The crystal's structure or ground state is in some doubt; see the notes after the results.", "structure": {"cell": {"a": 2.962, "b": 4.49, "c": 4.608}, "sites": [["Ge", "2a", 0, 0.2353, 0], ["O", "2a", 0, 0.988, 0.3402]], "relaxed_in": "r²SCAN+rVV10", "starting_structure": "a calculated one from the Alexandria database"}, "values": {"conductivity_W_per_m_K": 13, "conductivity_by_axis_W_per_m_K": {"a": 25, "b": 3.1, "c": 12}, "isotopically_pure_conductivity_W_per_m_K": 14, "conductivity_in_100_nm_grains_W_per_m_K": 8.0, "conductivity_by_axis_within_one_100_nm_grain_W_per_m_K": {"a": 16, "b": 1.8, "c": 6.1}, "frequency_below_which_heat_is_carried_in_100_nm_grains_cm-1": {"50%": 83, "90%": 214}, "percent_of_heat_by_the_lowest_three_branches_in_100_nm_grains": 76, "lattice_thermal_diffusivity_mm2_per_s": 6.0, "isochoric_heat_capacity_MJ_per_m3_K": 2.23, "heat_carriers": {"median_free_path_nm": 53, "median_speed_km_per_s": 2.9, "median_lifetime_ps": 16, "percent_of_heat_capacity_that_carries_half_the_heat": 1.7}, "heat_carriers_along_the_best_direction": {"median_speed_km_per_s": 2.6, "median_lifetime_ps": 10, "percent_of_heat_capacity_that_carries_half_the_heat": 1.8}, "heat_carriers_along_the_worst_direction": {"median_speed_km_per_s": 1.3, "median_lifetime_ps": 30, "percent_of_heat_capacity_that_carries_half_the_heat": 0.48}, "frequency_below_which_heat_is_carried_cm-1": {"50%": 54, "90%": 161}, "percent_of_heat_by_frequency_cm-1": {"0 to 25": 11, "25 to 50": 36, "50 to 75": 17, "75 to 100": 12, "100 to 125": 7, "125 to 150": 4, "150 to 175": 3, "175 to 200": 2, "200 to 225": 2, "225 to 250": 1, "over 250": 5}, "percent_of_heat_by_branch": {"1": 21, "2": 26, "3": 38, "4": 4, "5": 5, "6": 1, "7 to 12": 5}, "modes_that_carry_the_most_heat": [{"branch": 3, "at": "q = (1/21, 1/13, 0)", "equivalent_wavevectors": 4, "frequency_cm-1": 32, "speed_km_per_s": 5.3, "lifetime_ps": 130, "percent_of_heat": 3.8}, {"branch": 3, "at": "q = (0, 0, 1/13)", "equivalent_wavevectors": 2, "frequency_cm-1": 25, "speed_km_per_s": 4.3, "lifetime_ps": 270, "percent_of_heat": 3.0}, {"branch": 3, "at": "q = (1/21, 0, 0)", "equivalent_wavevectors": 2, "frequency_cm-1": 31, "speed_km_per_s": 5.6, "lifetime_ps": 140, "percent_of_heat": 2.5}, {"branch": 3, "at": "q = (1/21, 1/13, 1/13)", "equivalent_wavevectors": 8, "frequency_cm-1": 44, "speed_km_per_s": 4.9, "lifetime_ps": 51, "percent_of_heat": 2.2}, {"branch": 2, "at": "q = (0, 1/13, 1/13)", "equivalent_wavevectors": 4, "frequency_cm-1": 21, "speed_km_per_s": 3.1, "lifetime_ps": 210, "percent_of_heat": 2.1}, {"branch": 3, "at": "q = (0, 1/13, 1/13)", "equivalent_wavevectors": 4, "frequency_cm-1": 29, "speed_km_per_s": 3.9, "lifetime_ps": 120, "percent_of_heat": 1.9}, {"branch": 2, "at": "q = (0, 0, 1/13)", "equivalent_wavevectors": 2, "frequency_cm-1": 19, "speed_km_per_s": 3.3, "lifetime_ps": 240, "percent_of_heat": 1.6}, {"branch": 2, "at": "q = (1/21, 0, 0)", "equivalent_wavevectors": 2, "frequency_cm-1": 18, "speed_km_per_s": 3.4, "lifetime_ps": 220, "percent_of_heat": 1.5}], "heat_capacity_weighted_anharmonic_linewidth_percent_of_frequency": 2.0, "cubic_forces_at_classical_thermal_displacements_percent_of_harmonic": 17, "four_phonon_percent_of_heat_carrying_phonons_scattering": 14, "tunnelling_percent_of_conductivity": 1}, "ground_state": {"method": "r²SCAN+rVV10", "program": "dft", "energy_above_hull_meV_per_atom": 212, "magnetic_order": "none"}, "notes_on_the_results": {"notes": ["The conductivity would be 19% higher without four-phonon scattering, and 11% lower in the relaxation-time approximation.", "Our own correction for the longest sound waves, which phono3py's mesh samples poorly, gives 9% of the conductivity.", "By the fitted force constants, the lowest optical mode at Γ is 107 cm⁻¹, with 76% of its kinetic energy on O and 24% on Ge; and the lowest mode of the waves that double the cell, at q = (0, 1/2, 0), is 36 cm⁻¹, moving the atoms mostly along a, with 83% of its kinetic energy on Ge and 17% on O. Under 40 cm⁻¹ the fit can be off by tens of cm⁻¹, and can hide a weak instability. A mode can be low because its atoms are heavy, so these shares needn't show which atom is held most loosely.", "A separate calculation of its harmonic spectrum, by frozen waves, found no imaginary mode at its own wavevectors.", "The remaining notes are on the crystal's structure and ground state.", "Another structure of this formula, one built by analogy with a form of PbO, in space group Pca2_1, lies 42 meV per atom below the crystal."]}, "run_times": {"this_property": ["Drawing of randomly displaced supercells: 2 s on 4 vCPUs (AMD EPYC).", "r²SCAN+rVV10 single point, 64 runs: from 5 s (28 atoms, 16 k-points) to 11 s (32 atoms, 18 k-points) on 16 vCPUs, summing to 8.4 min.", "r²SCAN+rVV10 single point, 132 runs: from 7 s (16 atoms, 18 k-points) to 18 s (28 atoms, 12 k-points) on 4 vCPUs (AMD EPYC), summing to 27 min.", "r²SCAN DFPT permittivity and Born charges with their ground state (4 atoms, 240 k-points, further k-points of its own for the field's response): 29 s on 4 vCPUs (AMD EPYC).", "phono3py and FourPhonon, phonon Boltzmann transport with three-phonon scattering and randomly sampled four-phonon processes, after a fit of force constants to given forces (4 atoms, 3,549 three-phonon q-points): 6.0 min on 16 vCPUs (AMD EPYC).", "Together these used 5.7 vCPU-hours."]}}